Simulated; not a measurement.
{"formula": "Mn3Ge", "space_group": "P6_3/mmc", "property": "relaxed structure and ground state", "method": {"name": "LDA", "program": "dft", "in_general": "The crystal is relaxed with density functional theory in a plane-wave PAW code, using LDA, the local density approximation, with spin. DFT starts from a learned potential's guess (PET-MAD or PET-OMat) where that lies near the starting structure, and from the starting structure too where the guess goes far. A few collinear magnetic orders are tried wherever a moment survives, and the relaxation keeps the starting symmetry unless such an order lowers it. All this is at 0 K, for perfectly ordered crystals, without zero-point energy, spin–orbit coupling, a Hubbard U or long-range dispersion forces.", "caveats": ["Its PAW files were made for PBE, and in tests two programs' LDA formation energies typically differed by 0.01 eV per atom, and by 0.02 in oxides.", "Real crystals have a little extra Mn on the Ge sites. This is the ideal Mn₃Ge."]}, "structure": {"cell": {"a": 5.02, "c": 4.073}, "sites": [["Mn", "6h", 0.8372, 0.6744, 0.25], ["Ge", "2c", "1/3", "2/3", 0.25]], "relaxed_in": "LDA", "starting_structure": "a calculated one from the Materials Project", "before_relaxation": {"space_group": "P6_3/mmc", "cell": {"a": 5.178, "c": 4.178}, "sites": [["Mn", "6h", 0.8387, 0.6774, 0.25], ["Ge", "2c", "1/3", "2/3", 0.25]]}}, "values": {"volume_Å3_per_atom": 11.11, "density_g_per_cm3": 8.87, "formation_energy_eV_per_atom": -0.022, "band_gap_eV": 0.0, "magnetic_order": "antiferromagnetic", "net_spin_moment_μB_per_formula_unit": 0.0, "largest_atomic_spin_moment_μB": 1.46}, "notes_on_the_results": {"notes": ["Relaxed Mn₃Ge: space group P6_3/mmc, 8 atoms in the primitive cell, 11.11 Å³ per atom, 8.87 g/cm³", "Neighbours: Mn has 8 Mn (2 at 2.45, 4 at 2.48 and 2 at 2.57 Å) and 4 Ge (2 at 2.51 and 2 at 2.52 Å) [anticuboctahedron]. Ge has 12 Mn (6 at 2.51 and 6 at 2.52 Å) [anticuboctahedron]. The shortest Ge–Ge distance is 3.54 Å.", "Formation energy: −0.022 eV per atom, from α-Mn (space group I-43m) and Ge (space group Fd-3m).", "Magnetism: antiferromagnetic, with no net moment. Spins are parallel out to 2.45 Å, and opposed in all of the Mn–Mn pairs at 2.48 Å and in none at 2.57 Å. The spins form alternating (001) layers, 2.0 Å apart. The moments within atomic spheres, whose radii are about 0.4 of each atom's shortest bond and so grow with it, are Mn ±1.46 μB.", "This is the lowest state found from 19 collinear starts. On the structure relaxed from parallel spins, rougher runs with fewer k-points give the states these energies in meV per Mn, by the share of Mn–Mn pairs that are opposed: this order (none at 2.43 Å, all at 2.47 Å and none at 2.59 Å), −54; none at 2.43 Å, all at 2.47 Å and 2/3 at 2.59 Å, −14.0; 1/3 at 2.43 Å, 1/3 at 2.47 Å and 1/3 at 2.59 Å, −3.1; none at 2.43 Å, none at 2.47 Å and 2/3 at 2.59 Å, −2.5; parallel (1.2 μB on Mn), 0. With each relaxed and with the full k-points, this state lies 57 meV per Mn below parallel spins. The list leaves out further states, from +1.4 up.", "Band gap (LDA): none, so it is a metal. The density of states at the Fermi level, averaged over about 0.1 eV, is 0.88 per eV per atom."]}, "run_times": {"this_calculation": ["LDA single point, 24 runs: from 4 s (8 atoms, 441 k-points, light settings) to 4.2 min (8 atoms, 441 k-points, spin-polarised, light settings) on 4 vCPUs, summing to 23 min.", "LDA single point, 2 runs (8 atoms, 441 k-points, spin-polarised, light settings): 63 s to 2.8 min each on 16 vCPUs.", "LDA relaxation, 2 runs (8 atoms, 576 k-points, spin-polarised, 6 steps): 98 s to 2.4 min each on 4 vCPUs (Intel Xeon).", "LDA relaxation, 2 runs (spin-polarised): 1.9 min (8 atoms, 441 k-points, 13 steps) and 2.2 min (16 atoms, 210 k-points, 7 steps) on 16 vCPUs (AMD EPYC).", "LDA single point with band energies (8 atoms, 1,200 k-points, bands at 209 k-points, spin-polarised): 29 s on 16 vCPUs (Intel Xeon).", "Together these used 4.1 vCPU-hours."]}}